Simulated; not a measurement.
{"formula": "CdGeP2", "space_group": "I-42d", "property": "the band gap in LAK, TASK, mTASK or HLE17, semilocal stand-ins for a hybrid", "method": {"name": "a meta-GGA made for gaps, starting from the crystal as relaxed in r²SCAN", "program": "VASP 6.6.1", "settings": {"functional": "mTASK"}, "run_in": "mTASK", "in_general": "Each meta-GGA is self-consistent on the ground state's structure and magnetic order, without spin–orbit coupling. In our tests against measured gaps, mean errors for s–p semiconductors and wide-gap insulators were: TASK +0.1 and −0.5 eV, mTASK +0.4 and +0.5, LAK −0.2 and −2.4, HLE17 −0.3 and −1.7, and r²SCAN −0.6 and −2.5. All were low for oxides with empty d shells, and TASK averaged −0.7 in oxides and fluorides. VASP gives the levels, and our own scripts find the band edges. Any check in GPAW calls Libxc through a wrapper of our own for LAK and HLE17, and makes some of its PAW files afresh."}, "values": {"band_gap_in_mTASK_in_eV": 2.02, "excess_of_the_least_direct_gap_over_the_band_gap_in_mTASK_in_eV": 0}, "structure": {"cell": {"a": 5.76, "c": 10.828}, "sites": [["Cd", "4a", 0, 0, 0], ["Ge", "4b", 0, 0, 0.5], ["P", "8d", 0.2834, 0.25, 0.125]], "relaxed_in": "r²SCAN", "starting_structure": "a measured one from the Crystallography Open Database"}, "notes_on_the_results": {"notes": ["Band gap in mTASK, by VASP, on the structure that r²SCAN gave: 2.02 eV, direct, at Γ.", "Band gap in r²SCAN itself, by our DFT code in the ground state: 1.25 eV, direct, at Γ."]}, "run_times": {"this_calculation": ["VASP, mTASK ground state and band-edge search (8 atoms, 75 k-points): 2.6 min on 16 vCPUs (AMD EPYC)."]}}